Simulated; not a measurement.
{"step": "CH3CH2CH* → CH3CH2C* + H*", "face": "C54-TiSi₂(131)", "about": "Part of a network of reactions for the thermal atomic layer deposition of TiSi2 on itself. The slab was cut from the crystal at rev-vdW-DF2's lattice (a = 4.805, b = 8.267, c = 8.541 Å), and is 7.5 Å thick, with its lowest 50% of atoms held and Si and Ti outermost. In rev-vdW-DF2 its surface energy is 10% above that of the lowest face that was tried, (111), at chemical potentials midway between those of the film's equilibria with its two neighbouring solids. In rev-vdW-DF2's tests of this slab with Cl, CO and an adatom, a finer k-mesh than the energies' moved an energy of adsorption by up to 0.01 eV (0.8%), a wider cell (where the site was the same) by 0.008 eV (0.5%), and more held layers by 0.01 eV (0.7%), where the percentages are of those energies' mean size. By rev-vdW-DF2's static energies this ending would take up more Si even at the film's Si-poor limit, so a lone fragment here binds to a face that would probably be partly covered. The film is taken to be this form of the crystal, though it may grow in another, or be amorphous.", "method": "Plane-wave PAW DFT in our DFT code. rev-vdW-DF2 made the structures and vibrations, from starts that learned potentials proposed, and r²SCAN+rVV10, optB88-vdW and RPBE are single points on those structures. optB88-vdW is close kin to rev-vdW-DF2, so their agreement shows little, and RPBE has no dispersion, so it binds large fragments too weakly. A star marks what is adsorbed. Each fragment is alone in its cell on a clean face, where a film that grows is crowded and rough. Energies are electronic, with no zero-point energy unless they say so. The slab is Ti24Si48, with its lowest 36 atoms held, in a cell of 1.11 nm² by 25 Å, with a dipole correction. Its k-mesh is 2×2 shifted for structures and 3×3 shifted for energies, which are extrapolated from a Gaussian smearing of 0.2 eV. Each energy had a search for lower electronic states. rev-vdW-DF2's also tested for a magnet, and the other methods have spin only where it found one. Wavenumbers are with the slab held still, so by the reduced mass the stretch of a bond to one of its atoms is too low, by up to about half where that atom is much the lighter. Reactants and products are each at their lowest found, and apart, from runs that aren't among those timed here. Atoms count as bonded within 1.22 times the sum of their covalent radii plus 0.1 Å, and hollows of different stacking aren't told apart.", "search": "The learned potential PET-MAD began 18 scans and 40 guesses with the bonds half made, and refined the lowest, which it also tried at 24 other places. Another learned potential climbed from 32 copies of the lowest tops. DFT tried 3 of the lowest paths, and a lower one may exist. Moves between sites and conformers are taken to be faster than the step. One calculator jumped between all these structures, which is the likely cause of any warning on its trajectory's energy.", "known_errors": ["Against 15 barriers of small molecules on Ru, Rh, Ir and NiAl, derived from measurements (three are those of functionals that match molecular beams, one of them RPBE), the mean absolute error was 0.41 eV (46% of the mean size) in rev-vdW-DF2, 0.50 (55%) in r²SCAN+rVV10, 0.35 (39%) in optB88-vdW and 0.16 (18%) in RPBE. On average rev-vdW-DF2 put the 7 from the gas 0.56 eV (77%) too low, the 5 splittings on the surface 0.29 eV (31%) too low and the 3 recombinations 0.28 eV (22%) too high. In rev-vdW-DF2, 29 differences between them of over 0.2 eV (0.87 on average) were 58% off, and 86% had the right sign. So rev-vdW-DF2 missed our pass mark (0.2 eV and 25%, with differences under 50% off and 85% right in sign). RPBE met it. Trends between faces are barely tested. No measured case had a halogen, a precursor or a large ligand, or was on Mo or a silicide.", "A random 162 steps were searched again on PET-MAD alone, about three times as hard and from another seed. In rev-vdW-DF2 its top was over 0.1 eV lower (about 14% of a typical barrier) in 24, and that much higher in 11. Only 10 of the lower ones were converged saddles that lead to the products, and those were at most 0.5 eV lower.", "As a test of the program alone, VASP made r²SCAN+rVV10 single points on the same structures for 1099 steps of smaller fragments without spin. Its barriers differed from our DFT code's by a mean 0.004 eV (0.6% of their mean size), and by at most 0.03."], "outcome": "The top is a saddle that was converged on DFT's forces, with a negative curvature along its mode. DFT relaxations from its two sides gave the structures before and after it. Those could stop at 0.05 eV/Å, so either may be a shelf and no true minimum.", "top_above_the_reactants_eV": {"rev-vdW-DF2": 0.82, "r²SCAN+rVV10": 0.91, "optB88-vdW": 0.86, "RPBE": 0.88, "range": "0.09 eV, 10% of their mean size (0.09 eV without RPBE)"}, "reaction_energy_eV": {"rev-vdW-DF2": 0.26, "r²SCAN+rVV10": 0.24, "optB88-vdW": 0.22, "RPBE": 0.41, "range": "0.19 eV, 67% of their mean size (0.04 eV without RPBE)", "signs": "agree"}, "rates": {"about": "By transition-state theory, at kT/h over the highest in free energy of the top and the two sides, with no tunnelling, diffusion or count of equivalent paths. Where two fragments meet, a constant is per site, and is to be multiplied by both coverages. The adsorbate's atoms vibrate harmonically on a rigid slab, with imaginary modes and those under 50 cm⁻¹ raised to that, which understates the entropy of what is loosely bound.", "°C": [200, 300, 400], "forward": {"rev-vdW-DF2_zero_point_change_to_the_top_eV": -0.14, "rev-vdW-DF2_prefactor_over_the_top_at_300_°C_per_s": "6.9e+12", "log10_rate_constant_per_s": {"rev-vdW-DF2": [5.5, 6.8, 7.8], "r²SCAN+rVV10": [4.6, 6.1, 7.1], "optB88-vdW": [5.1, 6.5, 7.5], "RPBE": [4.9, 6.4, 7.4], "range": [0.9, 0.7, 0.7], "range_without_RPBE": [0.9, 0.7, 0.7]}}, "backward": {"rev-vdW-DF2_zero_point_change_to_the_top_eV": -0.05, "rev-vdW-DF2_prefactor_over_the_top_at_300_°C_per_s": "1.7e+13", "log10_rate_constant_per_s": {"rev-vdW-DF2": [7.7, 8.7, 9.5], "r²SCAN+rVV10": [6.5, 7.7, 8.6], "optB88-vdW": [6.8, 8.0, 8.8], "RPBE": [8.7, 9.5, 10.1], "range": [2.2, 1.8, 1.5], "range_without_RPBE": [1.2, 1.0, 0.9]}}}, "in_rev-vdW-DF2": {"apart": {"CH3CH2CH*": "C to 1 Si and 2 Ti; H to 1 Ti (×2); C to 1 Ti", "CH3CH2C*": "C to 2 Si and 2 Ti; C to 1 Ti", "H*": "H to 2 Ti"}, "along_the_path": {"before": {"eV_against_the_top_on_the_structures_mesh": -0.82, "parting_C1–H2_Å": 1.12, "bonded": "C to 1 Si and 2 Ti; H to 1 Ti (×2); C to 1 Ti"}, "top": {"eV_against_the_top_on_the_structures_mesh": 0.0, "parting_C1–H2_Å": 1.65, "bonded": "C to 1 Si and 2 Ti; H to 1 Ti (×2); C to 1 Ti"}, "after": {"eV_against_the_top_on_the_structures_mesh": -0.45, "parting_C1–H2_Å": 2.6, "bonded": "C to 1 Si and 2 Ti; H to 1 Si and 1 Ti; C to 1 Ti; H to 1 Ti"}}, "at_the_top": {"bonds_to_the_slab_Å": {"C1–Si(s)": [1.88], "C1–Ti(s)": [2.07, 2.18], "H2–Ti(s)": [1.78], "C3–Ti(s)": [2.52], "H4–Ti(s)": [2.04]}, "own_bonds_Å": {"C1–C3": 1.5, "C3–H4": 1.16, "C3–H5": 1.1, "C3–C6": 1.53, "C6–H7": 1.1, "C6–H8": 1.1, "C6–H9": 1.1}, "bader_charge_e": -1.44, "bader_charges_e": {"C1": -1.27, "H2": -0.17, "C3": 0.02, "H4": -0.1, "H5": 0.03, "C6": 0.03, "H7": 0.0, "H8": -0.0, "H9": 0.01}, "work_function_eV": {"clean": 4.38, "with_it": 4.01}, "d_band_centre_of_the_bonded_atoms_when_clean_eV": 1.09, "largest_move_of_a_slab_atom_Å": 0.17, "wavenumbers_cm-1": "1076i 78 108 185 247 274 366 420 573 647 737 917 1040 1053 1099 1232 1287 1354 1433 1435 1495 1633 2320 2936 2940 3007 3021", "structure_Å": "C1 0.00 0.00 0.99; H2 -0.84 -1.42 1.04; C3 -0.48 0.69 2.24; H4 -1.03 1.68 2.00; H5 0.36 1.06 2.84; C6 -1.46 -0.11 3.10; H7 -1.82 0.50 3.95; H8 -2.34 -0.43 2.52; H9 -0.97 -1.01 3.50; Ti(s) -0.15 -1.32 -0.60; Ti(s) -1.09 1.58 -0.04; Si(s) 1.51 0.54 0.01"}}, "run_times": ["a search for a fragment's poses with the learned potential PET-MAD (81 atoms): 464 s on 16 vCPUs (AMD EPYC).", "a search for a step's saddles with the learned potential PET-MAD (81 atoms): 327 s on 16 vCPUs (Intel Xeon).", "rev-vdW-DF2 search for a saddle and its ends in our DFT code, with the learned potential PET-MAD choosing the steps, 2 runs (81 atoms): 382 to 589 s each on 16 vCPUs (AMD EPYC, Intel Xeon).", "rev-vdW-DF2 relaxation of a slab in our DFT code (72 atoms): 31 s on 16 vCPUs (AMD EPYC).", "rev-vdW-DF2 single point on a slab in our DFT code, with a search for lower electronic states, 3 runs (72 to 81 atoms): 14 to 344 s each on 16 vCPUs (AMD EPYC, Intel Xeon).", "r²SCAN+rVV10 single point on a slab in our DFT code, with a search for lower electronic states, 2 runs (72 to 81 atoms): 98 to 104 s each on 16 vCPUs (AMD EPYC, Intel Xeon).", "optB88-vdW single point on a slab in our DFT code, with a search for lower electronic states, 2 runs (72 to 81 atoms): 31 to 59 s each on 16 vCPUs (AMD EPYC, Intel Xeon).", "RPBE single point on a slab in our DFT code, with a search for lower electronic states, 2 runs (72 to 81 atoms): 37 to 40 s each on 16 vCPUs (AMD EPYC, Intel Xeon).", "searches for saddles and their ends with a learned potential, and not DFT (81 atoms): 21 s on one shared H100.", "rev-vdW-DF2 force constants of an adsorbate by finite differences in our DFT code, 2 runs (81 atoms): 378 to 1,038 s each on 16 vCPUs (Intel Xeon)."]}